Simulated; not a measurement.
{"series": "Responses to fields and strains: Hf0.5Zr0.5O2, in a cell of 32 formula units, as a film at -2% strain", "what_changes": "the film's plane", "about": "These values are gathered from the members' own records, and the series may have further members that aren't given here. A pair of members is compared in the methods that have both. The methods disagree on it if two put it in opposite orders, each by more than any stated margin, and it's otherwise too close to tell if one is within that margin. Signs are counted likewise. A percentage is null where the mean size is within the margin. Agreement between methods doesn't show that they're right.", "quantities": [{"quantity": "the polar phase's static permittivity normal to the film", "methods_and_checks": ["DFT, for one domain at 0 K, from structures that the learned potential PET-MAD proposed. Each functional has its own relaxations. Against measurements, the static permittivity of stress-free cells in r²SCAN+rVV10 had errors of −31 to +145% (8 values) in HfO2 and its alloys and −11 to +27% (6 values) in ZrO2 and its alloys."], "members": [{"member": "(001)", "r²SCAN+rVV10": 22.9, "r²SCAN": 23.4, "PBEsol": 23.7, "LDA": 22.4}, {"member": "(111)", "r²SCAN+rVV10": 23.0, "r²SCAN": 23.8, "PBEsol": 24.4, "LDA": 22.9}, {"member": "(011)", "r²SCAN+rVV10": 23.7, "r²SCAN": 24.5, "PBEsol": 25.1, "LDA": 23.6}, {"member": "(101)", "r²SCAN+rVV10": 22.6, "r²SCAN": 23.4, "PBEsol": 23.7, "LDA": 22.1}], "agreement": {"margin": 0.2, "all methods": {"on_each_member's_sign": {"agree": 4, "disagree": 0}, "on_each_pair's_order": {"agree": 4, "disagree": 0, "too_close_to_tell": 2}}, "r²SCAN against r²SCAN+rVV10": {"on_each_member's_sign": {"agree": 4, "disagree": 0}, "on_each_pair's_order": {"agree": 4, "disagree": 0, "too_close_to_tell": 2}, "mean_difference": 0.725, "mean_absolute_difference_as_percent_of_the_mean_size": 3.1, "mean_absolute_difference_in_changes_between_members_as_percent_of_their_mean_size": 26.5}, "PBEsol against r²SCAN+rVV10": {"on_each_member's_sign": {"agree": 4, "disagree": 0}, "on_each_pair's_order": {"agree": 4, "disagree": 0, "too_close_to_tell": 2}, "mean_difference": 1.17, "mean_absolute_difference_as_percent_of_the_mean_size": 5.1, "mean_absolute_difference_in_changes_between_members_as_percent_of_their_mean_size": 61.8}, "LDA against r²SCAN+rVV10": {"on_each_member's_sign": {"agree": 4, "disagree": 0}, "on_each_pair's_order": {"agree": 5, "disagree": 0, "too_close_to_tell": 1}, "mean_difference": -0.3, "mean_absolute_difference_as_percent_of_the_mean_size": 1.3, "mean_absolute_difference_in_changes_between_members_as_percent_of_their_mean_size": 47.1}}}, {"quantity": "the polar phase's e33, in C/m²", "methods_and_checks": ["DFT, for one domain at 0 K, from structures that the learned potential PET-MAD proposed. Each functional has its own relaxations. Signs are for an axis along the polarisation, as counted from the fluorite structure. This quantity wasn't checked against measurements in HfO2 or ZrO2."], "members": [{"member": "(001)", "r²SCAN+rVV10": -0.9, "r²SCAN": -0.71, "PBEsol": -0.82, "LDA": -1.05}, {"member": "(111)", "r²SCAN+rVV10": -1.94, "r²SCAN": -1.72, "PBEsol": -1.85, "LDA": -2.11}, {"member": "(011)", "r²SCAN+rVV10": -1.61, "r²SCAN": -1.37, "PBEsol": -1.51, "LDA": -1.79}, {"member": "(101)", "r²SCAN+rVV10": -1.83, "r²SCAN": -1.65, "PBEsol": -1.74, "LDA": -1.95}], "agreement": {"margin": 0.015, "all methods": {"on_each_member's_sign": {"agree": 4, "disagree": 0}, "on_each_pair's_order": {"agree": 6, "disagree": 0}}, "r²SCAN against r²SCAN+rVV10": {"on_each_member's_sign": {"agree": 4, "disagree": 0}, "on_each_pair's_order": {"agree": 6, "disagree": 0}, "mean_difference": 0.208, "mean_absolute_difference_as_percent_of_the_mean_size": 13.2, "mean_absolute_difference_in_changes_between_members_as_percent_of_their_mean_size": 6.3}, "PBEsol against r²SCAN+rVV10": {"on_each_member's_sign": {"agree": 4, "disagree": 0}, "on_each_pair's_order": {"agree": 6, "disagree": 0}, "mean_difference": 0.09, "mean_absolute_difference_as_percent_of_the_mean_size": 5.7, "mean_absolute_difference_in_changes_between_members_as_percent_of_their_mean_size": 1.8}, "LDA against r²SCAN+rVV10": {"on_each_member's_sign": {"agree": 4, "disagree": 0}, "on_each_pair's_order": {"agree": 6, "disagree": 0}, "mean_difference": -0.155, "mean_absolute_difference_as_percent_of_the_mean_size": 9.9, "mean_absolute_difference_in_changes_between_members_as_percent_of_their_mean_size": 6.0}}}, {"quantity": "the polar phase's d33 with its plane clamped, in pm/V", "methods_and_checks": ["DFT, for one domain at 0 K, from structures that the learned potential PET-MAD proposed. Each functional has its own relaxations. Signs are for an axis along the polarisation, as counted from the fluorite structure. This quantity wasn't checked against measurements in HfO2 or ZrO2."], "members": [{"member": "(001)", "r²SCAN+rVV10": -2.13, "r²SCAN": -1.66, "PBEsol": -2.01, "LDA": -2.47}, {"member": "(111)", "r²SCAN+rVV10": -3.1, "r²SCAN": -3.34, "PBEsol": -3.06, "LDA": -2.74}, {"member": "(011)", "r²SCAN+rVV10": -1.1, "r²SCAN": -0.78, "PBEsol": -0.82, "LDA": -1.15}, {"member": "(101)", "r²SCAN+rVV10": -5.46, "r²SCAN": -6.26, "PBEsol": -5.54, "LDA": -4.72}], "agreement": {"margin": 0.05, "all methods": {"on_each_member's_sign": {"agree": 4, "disagree": 0}, "on_each_pair's_order": {"agree": 6, "disagree": 0}}, "r²SCAN against r²SCAN+rVV10": {"on_each_member's_sign": {"agree": 4, "disagree": 0}, "on_each_pair's_order": {"agree": 6, "disagree": 0}, "mean_difference": -0.0625, "mean_absolute_difference_as_percent_of_the_mean_size": 15.5, "mean_absolute_difference_in_changes_between_members_as_percent_of_their_mean_size": 31.1}, "PBEsol against r²SCAN+rVV10": {"on_each_member's_sign": {"agree": 4, "disagree": 0}, "on_each_pair's_order": {"agree": 6, "disagree": 0}, "mean_difference": 0.09, "mean_absolute_difference_as_percent_of_the_mean_size": 4.4, "mean_absolute_difference_in_changes_between_members_as_percent_of_their_mean_size": 8.3}, "LDA against r²SCAN+rVV10": {"on_each_member's_sign": {"agree": 4, "disagree": 0}, "on_each_pair's_order": {"agree": 6, "disagree": 0}, "mean_difference": 0.177, "mean_absolute_difference_as_percent_of_the_mean_size": 12.6, "mean_absolute_difference_in_changes_between_members_as_percent_of_their_mean_size": 26.0}}}, {"quantity": "the monoclinic phase's static permittivity normal to the film, with its long axis (when stress-free) at about 45° to the film's normal, its twofold axis in the film's plane and the normal within its acute angle", "methods_and_checks": ["DFT, for one domain at 0 K, from structures that the learned potential PET-MAD proposed. Each functional has its own relaxations. Against measurements, the static permittivity of stress-free cells in r²SCAN+rVV10 had errors of −31 to +145% (8 values) in HfO2 and its alloys and −11 to +27% (6 values) in ZrO2 and its alloys."], "members": [{"member": "(011)", "r²SCAN+rVV10": 18.2, "r²SCAN": 18.6, "PBEsol": 19.2, "LDA": 18.2}, {"member": "(101)", "note": "In every method the monoclinic cell lies 33 to 36% of the way from the pure phase to the tetragonal phase, so its permittivity can be far from an undistorted one's.", "r²SCAN+rVV10": 23.1, "r²SCAN": 23.6, "PBEsol": 23.3, "LDA": 21.9}], "agreement": {"margin": 0.2, "all methods": {"on_each_member's_sign": {"agree": 2, "disagree": 0}, "on_each_pair's_order": {"agree": 1, "disagree": 0}}, "r²SCAN against r²SCAN+rVV10": {"on_each_member's_sign": {"agree": 2, "disagree": 0}, "on_each_pair's_order": {"agree": 1, "disagree": 0}, "mean_difference": 0.45, "mean_absolute_difference_as_percent_of_the_mean_size": 2.2, "mean_absolute_difference_in_changes_between_members_as_percent_of_their_mean_size": 2.0}, "PBEsol against r²SCAN+rVV10": {"on_each_member's_sign": {"agree": 2, "disagree": 0}, "on_each_pair's_order": {"agree": 1, "disagree": 0}, "mean_difference": 0.6, "mean_absolute_difference_as_percent_of_the_mean_size": 2.9, "mean_absolute_difference_in_changes_between_members_as_percent_of_their_mean_size": 16.3}, "LDA against r²SCAN+rVV10": {"on_each_member's_sign": {"agree": 2, "disagree": 0}, "on_each_pair's_order": {"agree": 1, "disagree": 0}, "mean_difference": -0.6, "mean_absolute_difference_as_percent_of_the_mean_size": 2.9, "mean_absolute_difference_in_changes_between_members_as_percent_of_their_mean_size": 24.5}}}]}